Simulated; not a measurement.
{"formula": "Bi2MgTiO6", "space_group": "R3", "property": "lattice thermal conductivity", "of": {"temperature_K": 600}, "method": {"name": "the phonons' Boltzmann equation with three-phonon, four-phonon and isotope scattering, and wave-like tunnelling between branches, on forces from r²SCAN", "program": "The DFT code, phono3py 4.13 and FourPhonon 1.3, with our own scripts for the force constants", "known_error": "In our tests near 300 K, some in PBEsol, crystals that were too anharmonic for this method or had imaginary modes came out at 0.3 to 4 times the measured value."}, "notes": ["The crystal is taken as perfectly ordered, and any mixing of its elements on one kind of site, as in a solid solution, would usually lower the conductivity, and greatly if their masses differ widely.", "An element's sites are numbered in the order in which the structure lists them.", "Wavevectors q are in the reciprocal axes of the conventional cell.", "The vibrations are calculated without spin–orbit coupling, which can shift them with such heavy atoms.", "The remaining notes are on the crystal's structure and ground state.", "With spin–orbit coupling a gap in r²SCAN is usually too narrow, so it needn't be nearer the real one than the gap without."], "caution": "Some of these results are doubtful; see the notes after them.", "structure": {"cell": {"a": 5.589, "c": 13.98}, "sites": [["Bi", "3a", 0, 0, 0], ["Bi", "3a", 0, 0, 0.493], ["Mg", "3a", 0, 0, 0.7162], ["Ti", "3a", 0, 0, 0.2173], ["O", "9b", 0.1041, 0.3623, 0.7821], ["O", "9b", 0.1108, 0.7722, 0.2795]], "relaxed_in": "r²SCAN", "starting_structure": "a calculated one from the Materials Project"}, "values": {"conductivity_W_per_m_K": null}, "ground_state": {"method": "r²SCAN", "program": "dft", "energy_above_hull_meV_per_atom": 14, "magnetic_order": "none"}, "notes_on_the_results": {"notes": ["The conductivity isn't settled, since at 600 K the calculated widths of its phonons are on average 12.6% of their frequencies, and we trust this perturbation theory only up to 8%. The fitted force constants give no imaginary phonon.", "The solution itself came to 1.66 W/(m K), as a mean over directions. That and the figures below may be far off, and count as no values. In our tests, crystals that were too anharmonic mostly came out at 0.4 to 0.9 times their measured conductivities, but CuI at 4 times. The force constants were fitted to the forces in 142 randomly displaced supercells, with Born charges found by perturbation theory with r²SCAN.", "By direction, the solution came to 1.72 W/(m K) in the plane of a and b, and 1.53 along c.", "The heat capacity is 3.09 MJ/(m³ K). In displacements as large as classical thermal motion's, the cubic forces are 21% of the harmonic ones. The strongest bonds set that figure, which says little of a loosely held atom. Over all the modes, most of which carry little heat, the phonons' widths are on average 12.6% of their frequencies. Four-phonon collisions make 31% of the scattering of those that carry the heat.", "Half of the heat is carried by phonons below 40 cm⁻¹, and nine tenths below 240, in a spectrum that reaches 710. Half is carried by free paths of over 13 nm, in modes that hold 0.32% of the heat capacity. Half is carried by phonons that are faster than 2.5 km/s, and half by those that live longer than 4.0 ps. These medians follow whichever modes still carry the heat, so more scattering can raise them.", "By frequency, in steps of 50 cm⁻¹ from zero, the shares of the heat are 60, 22, 2, 4, 3, 3 and 2%, with 5% above 350. By branch, counted from the lowest at each wavevector, the first 6 carry 14, 32, 30, 1, 4 and 3%, and the other 24 together 16%.", "These are the 8 modes with the largest shares of the heat on this mesh of 729 wavevectors, each with its number of equivalent wavevectors, its frequency, speed and lifetime, and their joint share: branch 3 at q = (1/9, 0, 0), ×6, 40 cm⁻¹, 4.9 km/s, 8.0 ps, 11.5%; branch 3 at q = (0, 0, 1/3), ×2, 39 cm⁻¹, 4.7 km/s, 18 ps, 8.8%; branch 2 at q = (1/9, 0, 0), ×6, 21 cm⁻¹, 2.7 km/s, 14 ps, 5.8%; branch 2 at q = (1/9, 0, 1/3), ×6, 33 cm⁻¹, 2.7 km/s, 14 ps, 5.5%; branch 2 at q = (0, 1/9, 1/3), ×6, 32 cm⁻¹, 2.7 km/s, 14 ps, 5.4%; branch 3 at q = (0, 1/9, 1/3), ×6, 52 cm⁻¹, 4.1 km/s, 3.9 ps, 3.4%; branch 1 at q = (1/9, 0, 0), ×6, 19 cm⁻¹, 2.5 km/s, 7.5 ps, 2.8%; branch 3 at q = (1/9, 0, 1/3), ×6, 54 cm⁻¹, 3.9 km/s, 3.3 ps, 2.8%. The modes nearest Γ also stand for the longer waves that the mesh misses, so their shares, and those of the lowest frequencies, depend on the mesh. The four-phonon rates are sampled at random, so the lifetime and share of a mode that is scattered mostly that way can be far off.", "It would be 24% higher without four-phonon scattering, the same with one isotope of each element, and the same by relaxation times, which treat every collision as resisting the flow. Tunnelling between modes gives 52% of it, or 0.87 W/(m K), which is left out of the shares of the heat above. Our own correction for the longest sound waves, which phono3py's mesh samples poorly, gives 9% of the conductivity. In grains of 100 nm, whose walls scatter every phonon, it is 1.51 W/(m K), or 91% as much. That includes 0.87 W/(m K) of tunnelling, which was calculated again with the walls' scattering added to the modes' widths. Of the heat in those grains, tunnelling aside, half is carried below 47 cm⁻¹ and nine tenths below 272, and the lowest three branches carry 71%. With tunnelling, the conductivity within such a grain is 1.60 W/(m K) along a, 1.60 along b and 1.34 along c. Tunnelling isn't calculated again for the mean values without four-phonon scattering and with one isotope of each element, but is held at 0.87 W/(m K).", "By the fitted force constants, the lowest optical mode at Γ is 81 cm⁻¹, moving the atoms mostly perpendicular to c, with 91% of its kinetic energy on Bi (47% on Bi2 and 44% on Bi1); and the lowest mode of the waves that double the cell, at q = (1/2, 0, 1/2), is 47 cm⁻¹, with 79% of its kinetic energy on Bi (50% on Bi2 and 29% on Bi1) and 13% on O. A mode can be low because its atoms are heavy, so these shares needn't show which atom is held most loosely.", "At 600 K its phonons are strongly damped. Heat then also shifts their frequencies, which is left out, and can change the value by a third or more.", "A separate calculation of its harmonic spectrum, by frozen waves, found no imaginary mode at its own wavevectors.", "The remaining notes are on the crystal's structure and ground state.", "Without spin–orbit coupling, a wide gap in r²SCAN of an oxide of Bi is typically within about 10% of the measured edge of absorption."]}, "run_times": {"this_property": ["Drawing of randomly displaced supercells: 2 s on 4 vCPUs (AMD EPYC).", "r²SCAN single point, 116 runs: from 11 s (30 atoms, 12 k-points) to 29 s (50 atoms, 2×2×2 k-mesh) on 4 vCPUs (AMD EPYC), summing to 39 min.", "r²SCAN single point, 30 runs (50 atoms): from 8 s (9 k-points) to 32 s (12 k-points) on 16 vCPUs, summing to 5.6 min.", "r²SCAN DFPT permittivity and Born charges with their ground state (10 atoms, 4×4×4 k-mesh, further k-points of its own for the field's response): 12 s on 16 vCPUs (AMD EPYC).", "phono3py and FourPhonon, phonon Boltzmann transport with three-phonon scattering and randomly sampled four-phonon processes, after a fit of force constants to given forces (10 atoms, 729 three-phonon q-points): 3.3 min on 16 vCPUs (AMD EPYC).", "Together these used 5.0 vCPU-hours."]}}